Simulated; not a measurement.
{"series": "Core levels after adsorption of TiCl4 on hydroxylated Al₂O₃", "what_changes": "its form and face", "about": "These values are gathered from the members' own records, and the series may have further members that aren't given here. A pair of members is compared in the methods that have both. The methods disagree on it if two put it in opposite orders, each by more than any stated margin, and it's otherwise too close to tell if one is within that margin. Signs are counted likewise. A percentage is null where the mean size is within the margin. Agreement between methods doesn't show that they're right.", "quantities": [{"quantity": "Ti 2p3/2 binding energy from the clean face's vacuum level, in eV", "methods_and_checks": ["Plane-wave PAW DFT in VASP 6.6.1, as the difference of total energies with and without a core hole, corrected on a surface for the hole's periodic images. Each functional takes the same structure, which r²SCAN+rVV10 in our DFT code relaxed, mostly from a learned potential's proposal. Each element's binding energies are tied to one measured line, so the functionals' agreement on their size shows little, and it's their changes between members that test them. The runs have a frozen core, and on our test molecules r²SCAN's 2p shifts of Al, Si, P and S were on average 6 to 7% larger than all-electron PySCF's, by up to 0.6 eV, and some metals' were off by as large a share or more. A small shift whose initial- and final-state parts nearly cancel can be off by a larger one. A member with unlike atoms of an element gives the sort that its note names. Unless the quantity names an element, that atom can be of another element from one member to the next, as the one that binds comes first. Outside metals each face has its own zero, its vacuum level, so a change of binding energy between faces includes that of their potentials, and spectra wouldn't show it as it stands. Members can differ in their site and coverage, and their own records have the known errors."], "members": [{"member": "hydroxylated α-Al₂O₃(0001), with 15.3 bridging OH per nm²", "note": "2p3/2 of Ti in TiCl4, bonded to 4 Cl, and to 3 O of the surface; its own record has a doubt; its sort is unchecked against measurements. Its energy was slow to settle, probably as electrons drifted into a level that the hole pulls down, so every functional's value may include some or all of that transfer. Its values, but for PBEsol's, are from a second start, which stops sooner, with less transfer of electrons, and where a transfer is real the first may be the better.", "r²SCAN": 462.08, "HSE06": 462.19, "PBEsol": 461.62}, {"member": "amorphous Al₂O₃ with 7.2 OH per nm²", "note": "2p3/2 of Ti in TiCl4, bonded to 4 Cl, and to 2 O of the surface; its own record has a doubt; its sort is unchecked against measurements. Its energy was slow to settle, probably as electrons drifted into a level that the hole pulls down, so every functional's value may include some or all of that transfer. Its values, but for PBEsol's, are from a second start, which stops sooner, with less transfer of electrons, and where a transfer is real the first may be the better.", "HSE06": 463.41, "PBEsol": 462.72}]}, {"quantity": "shift from free TiCl4's Ti bonded to 4 Cl, in eV", "methods_and_checks": ["Plane-wave PAW DFT in VASP 6.6.1, as the difference of total energies with and without a core hole, corrected on a surface for the hole's periodic images. Each functional takes the same structure, which r²SCAN+rVV10 in our DFT code relaxed, mostly from a learned potential's proposal. Each element's binding energies are tied to one measured line, so the functionals' agreement on their size shows little, and it's their changes between members that test them. The runs have a frozen core, and on our test molecules r²SCAN's 2p shifts of Al, Si, P and S were on average 6 to 7% larger than all-electron PySCF's, by up to 0.6 eV, and some metals' were off by as large a share or more. A small shift whose initial- and final-state parts nearly cancel can be off by a larger one. A member with unlike atoms of an element gives the sort that its note names. Unless the quantity names an element, that atom can be of another element from one member to the next, as the one that binds comes first. Outside metals each face has its own zero, its vacuum level, so a change of binding energy between faces includes that of their potentials, and spectra wouldn't show it as it stands. Members can differ in their site and coverage, and their own records have the known errors."], "members": [{"member": "hydroxylated α-Al₂O₃(0001), with 15.3 bridging OH per nm²", "note": "2p3/2 of Ti in TiCl4, bonded to 4 Cl, and to 3 O of the surface; counted from free TiCl4's Ti bonded to 4 Cl; its own record has a doubt; its sort is unchecked against measurements. Its energy was slow to settle, probably as electrons drifted into a level that the hole pulls down, so every functional's value may include some or all of that transfer. Its values, but for PBEsol's, are from a second start, which stops sooner, with less transfer of electrons, and where a transfer is real the first may be the better.", "r²SCAN": -2.88, "HSE06": -2.77, "PBEsol": -2.93}, {"member": "amorphous Al₂O₃ with 7.2 OH per nm²", "note": "2p3/2 of Ti in TiCl4, bonded to 4 Cl, and to 2 O of the surface; counted from free TiCl4's Ti bonded to 4 Cl; its own record has a doubt; its sort is unchecked against measurements. Its energy was slow to settle, probably as electrons drifted into a level that the hole pulls down, so every functional's value may include some or all of that transfer. Its values, but for PBEsol's, are from a second start, which stops sooner, with less transfer of electrons, and where a transfer is real the first may be the better.", "HSE06": -1.55, "PBEsol": -1.83}]}, {"quantity": "Cl 2p3/2 binding energy from the clean face's vacuum level, in eV", "methods_and_checks": ["Plane-wave PAW DFT in VASP 6.6.1, as the difference of total energies with and without a core hole, corrected on a surface for the hole's periodic images. Each functional takes the same structure, which r²SCAN+rVV10 in our DFT code relaxed, mostly from a learned potential's proposal. Each element's binding energies are tied to one measured line, so the functionals' agreement on their size shows little, and it's their changes between members that test them. The runs have a frozen core, and on our test molecules r²SCAN's 2p shifts of Al, Si, P and S were on average 6 to 7% larger than all-electron PySCF's, by up to 0.6 eV, and some metals' were off by as large a share or more. A small shift whose initial- and final-state parts nearly cancel can be off by a larger one. A member with unlike atoms of an element gives the sort that its note names. Unless the quantity names an element, that atom can be of another element from one member to the next, as the one that binds comes first. Outside metals each face has its own zero, its vacuum level, so a change of binding energy between faces includes that of their potentials, and spectra wouldn't show it as it stands. Members can differ in their site and coverage, and their own records have the known errors."], "members": [{"member": "hydroxylated α-Al₂O₃(0001), with 15.3 bridging OH per nm²", "note": "2p3/2 of Cl in TiCl4, bonded to Ti; its own record has a doubt; its sort is unchecked against measurements", "r²SCAN": 201.86, "HSE06": 201.87, "PBEsol": 201.93}, {"member": "amorphous Al₂O₃ with 7.2 OH per nm²", "note": "2p3/2 of Cl in TiCl4, bonded to Ti; its sort is unchecked against measurements", "r²SCAN": 203.62, "HSE06": 203.65, "PBEsol": 203.61}], "agreement": {"margin": 0.1, "all methods": {"on_each_member's_sign": {"agree": 2, "disagree": 0}, "on_each_pair's_order": {"agree": 1, "disagree": 0}}, "HSE06 against r²SCAN": {"on_each_member's_sign": {"agree": 2, "disagree": 0}, "on_each_pair's_order": {"agree": 1, "disagree": 0}, "mean_difference": 0.02, "mean_absolute_difference_as_percent_of_the_mean_size": 0.0, "mean_absolute_difference_in_changes_between_members_as_percent_of_their_mean_size": 1.1}, "PBEsol against r²SCAN": {"on_each_member's_sign": {"agree": 2, "disagree": 0}, "on_each_pair's_order": {"agree": 1, "disagree": 0}, "mean_difference": 0.03, "mean_absolute_difference_as_percent_of_the_mean_size": 0.0, "mean_absolute_difference_in_changes_between_members_as_percent_of_their_mean_size": 4.5}}}, {"quantity": "shift from free TiCl4's Cl bonded to Ti, in eV", "methods_and_checks": ["Plane-wave PAW DFT in VASP 6.6.1, as the difference of total energies with and without a core hole, corrected on a surface for the hole's periodic images. Each functional takes the same structure, which r²SCAN+rVV10 in our DFT code relaxed, mostly from a learned potential's proposal. Each element's binding energies are tied to one measured line, so the functionals' agreement on their size shows little, and it's their changes between members that test them. The runs have a frozen core, and on our test molecules r²SCAN's 2p shifts of Al, Si, P and S were on average 6 to 7% larger than all-electron PySCF's, by up to 0.6 eV, and some metals' were off by as large a share or more. A small shift whose initial- and final-state parts nearly cancel can be off by a larger one. A member with unlike atoms of an element gives the sort that its note names. Unless the quantity names an element, that atom can be of another element from one member to the next, as the one that binds comes first. Outside metals each face has its own zero, its vacuum level, so a change of binding energy between faces includes that of their potentials, and spectra wouldn't show it as it stands. Members can differ in their site and coverage, and their own records have the known errors."], "members": [{"member": "hydroxylated α-Al₂O₃(0001), with 15.3 bridging OH per nm²", "note": "2p3/2 of Cl in TiCl4, bonded to Ti; counted from free TiCl4's Cl bonded to Ti; its own record has a doubt; its sort is unchecked against measurements", "r²SCAN": -4.17, "HSE06": -4.19, "PBEsol": -4.1}, {"member": "amorphous Al₂O₃ with 7.2 OH per nm²", "note": "2p3/2 of Cl in TiCl4, bonded to Ti; counted from free TiCl4's Cl bonded to Ti; its sort is unchecked against measurements", "r²SCAN": -2.41, "HSE06": -2.42, "PBEsol": -2.42}], "agreement": {"margin": 0.1, "all methods": {"on_each_member's_sign": {"agree": 2, "disagree": 0}, "on_each_pair's_order": {"agree": 1, "disagree": 0}}, "HSE06 against r²SCAN": {"on_each_member's_sign": {"agree": 2, "disagree": 0}, "on_each_pair's_order": {"agree": 1, "disagree": 0}, "mean_difference": -0.015, "mean_absolute_difference_as_percent_of_the_mean_size": 0.5, "mean_absolute_difference_in_changes_between_members_as_percent_of_their_mean_size": 0.6}, "PBEsol against r²SCAN": {"on_each_member's_sign": {"agree": 2, "disagree": 0}, "on_each_pair's_order": {"agree": 1, "disagree": 0}, "mean_difference": 0.03, "mean_absolute_difference_as_percent_of_the_mean_size": 1.2, "mean_absolute_difference_in_changes_between_members_as_percent_of_their_mean_size": 4.5}}}, {"quantity": "shift from the substrate's own line, of a surface atom that the species has changed, in eV", "methods_and_checks": ["Plane-wave PAW DFT in VASP 6.6.1, as the difference of total energies with and without a core hole, corrected on a surface for the hole's periodic images. Each functional takes the same structure, which r²SCAN+rVV10 in our DFT code relaxed, mostly from a learned potential's proposal. Each element's binding energies are tied to one measured line, so the functionals' agreement on their size shows little, and it's their changes between members that test them. The runs have a frozen core, and on our test molecules r²SCAN's 2p shifts of Al, Si, P and S were on average 6 to 7% larger than all-electron PySCF's, by up to 0.6 eV, and some metals' were off by as large a share or more. A small shift whose initial- and final-state parts nearly cancel can be off by a larger one. A member with unlike atoms of an element gives the sort that its note names. Unless the quantity names an element, that atom can be of another element from one member to the next, as the one that binds comes first. Outside metals each face has its own zero, its vacuum level, so a change of binding energy between faces includes that of their potentials, and spectra wouldn't show it as it stands. Members can differ in their site and coverage, and their own records have the known errors."], "members": [{"member": "hydroxylated α-Al₂O₃(0001), with 15.3 bridging OH per nm²", "note": "1s of surface O bonded to H and 2 Al, and to Ti of the species; its own record has a doubt; its sort is unchecked against measurements", "HSE06": 1.77, "PBEsol": 1.58}, {"member": "amorphous Al₂O₃ with 7.2 OH per nm²", "note": "1s of surface O bonded to H and Al, and to Ti of the species; its sort is unchecked against measurements", "r²SCAN": 1.3, "HSE06": 1.35, "PBEsol": 1.2}]}]}